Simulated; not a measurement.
{"formula": "Ca2Ir2Si", "space_group": "C2/c", "property": "Seebeck coefficient against doping and temperature", "of": {"carriers": "electrons"}, "method": {"name": "Boltzmann equation at a constant relaxation time, on HSE06's bands with spin–orbit coupling, as our own script fitted them to its levels and r²SCAN's", "program": "The DFT code and BoltzTraP2 26.3.1", "known_error": "In our tests on five undoped semimetals at 300 K, it had the wrong sign in two, and missed the measured coefficients by 8 to 79 μV/K, while it gave another, Fe₂VAl, a false gap of about 1 eV. In later tests with the DFT code on ScAs and WSi₂, whose bands overlap by over 1 eV, it had the right signs, and missed their small coefficients by up to 7 μV/K. Our only test on a doped crystal whose bands overlap by over 0.1 eV in r²SCAN was Cu₃SbSe₄, which is really a semiconductor, and there it missed measured coefficients by up to 370 μV/K."}, "notes": ["Each mass is that of one parabolic band with as many electrons and the same conductivity or Seebeck coefficient. Those are of the electrons alone, and count the undoped crystal's own among them.", "The values without an axis are for grains of all orientations side by side. In so low a symmetry the axes are the conductivity's principal ones, which are found anew at each doping and temperature.", "While one sign of carrier conducts, the coefficient depends on how the relaxation time changes with energy, and not on its length. The second set of values has scattering in proportion to the density of states, which in doped crystals missed measurements by more, nearly always falling short, and sometimes had the wrong sign. Among undoped semimetals it had the measured sign in CoSi, NbP, NbAs, TaAs and ScAs, but on r²SCAN's bands not in Fe₂VAl.", "Doping only moves the Fermi level in the static crystal's bands, which is crude at 10²¹ per cm³. Phonon drag and polarons are left out, and whether the crystal can be so doped or so heated isn't calculated."], "caution": "Some of these results are doubtful; see the notes after them.", "values": {"net_doping_per_cm3": [1e+18, 1e+19, 1e+20, 1e+21], "seebeck_coefficient_microvolt_per_K": {"300 K": [-5, -5, -4, -1], "600 K": [-8, -8, -8, -4], "900 K": [-10, -10, -10, -8]}, "seebeck_coefficient_with_scattering_by_density_of_states_microvolt_per_K": {"300 K": [-8, -8, -7, 14], "600 K": [-5, -5, -4, 17], "900 K": [-1, -1, 1, 18]}, "seebeck_coefficient_by_axis_microvolt_per_K": {"best conducting": {"300 K": [-6, -6, -6, -1], "600 K": [-12, -11, -11, -4], "900 K": [-15, -15, -15, -10]}, "second": {"300 K": [3, 3, 3, -2], "600 K": [5, 5, 5, -2], "900 K": [10, 10, 9, 1]}, "third": {"300 K": [-8, -8, -7, 1], "600 K": [-12, -12, -11, -4], "900 K": [-13, -13, -12, -12]}}, "conductivity_over_relaxation_time_1e18_per_ohm_m_s": {"300 K": [130, 130, 130, 130], "600 K": [120, 120, 130, 130], "900 K": [120, 120, 120, 130]}, "conductivity_over_relaxation_time_by_axis_1e18_per_ohm_m_s": {"best conducting": {"300 K": [260, 260, 270, 280], "600 K": [260, 260, 260, 280], "900 K": [250, 250, 260, 270]}, "second": {"300 K": [71, 71, 71, 69], "600 K": [72, 72, 72, 71], "900 K": [74, 74, 73, 72]}, "third": {"300 K": [43, 43, 43, 45], "600 K": [42, 42, 42, 44], "900 K": [41, 41, 42, 44]}}, "undoped_seebeck_coefficient_microvolt_per_K": {"300 K": -5, "600 K": -8, "900 K": -10}, "undoped_seebeck_coefficient_with_scattering_by_density_of_states_microvolt_per_K": {"300 K": -8, "600 K": -5, "900 K": -1}, "undoped_seebeck_coefficient_by_axis_microvolt_per_K": {"best conducting": {"300 K": -6, "600 K": -12, "900 K": -15}, "second": {"300 K": 3, "600 K": 5, "900 K": 10}, "third": {"300 K": -8, "600 K": -12, "900 K": -13}}, "undoped_conductivity_over_relaxation_time_1e18_per_ohm_m_s": {"300 K": 130, "600 K": 120, "900 K": 120}, "undoped_conductivity_over_relaxation_time_by_axis_1e18_per_ohm_m_s": {"best conducting": {"300 K": 260, "600 K": 260, "900 K": 250}, "second": {"300 K": 71, "600 K": 72, "900 K": 74}, "third": {"300 K": 43, "600 K": 42, "900 K": 41}}, "undoped_carriers_of_each_sign_per_cm3": {"300 K": 7.4e+20, "600 K": 7.7e+20, "900 K": 8.5e+20}, "fermi_level_above_the_conduction_band_bottom_eV": {"300 K": [0.29, 0.29, 0.3, 0.41], "600 K": [0.29, 0.29, 0.3, 0.41], "900 K": [0.28, 0.28, 0.29, 0.4]}, "conductivity_mass_in_electron_masses": {"300 K": [0.3, 0.3, 0.31, 0.41], "600 K": [0.32, 0.32, 0.33, 0.43], "900 K": [0.36, 0.36, 0.37, 0.47]}, "seebeck_mass_in_electron_masses": {"300 K": [0.71, 0.71, 0.69, 0.54], "600 K": [0.72, 0.72, 0.71, 0.63], "900 K": [0.74, 0.74, 0.74, 0.7]}, "highest_power_factor_over_relaxation_time_1e10_W_per_m_K2_s": {"300 K": 0.3, "600 K": 0.86, "900 K": 1.3}, "doping_at_that_power_factor_per_cm3": {"300 K": 1e+17, "600 K": 1e+17, "900 K": 1e+17}, "seebeck_coefficient_at_that_power_factor_microvolt_per_K": {"300 K": -5, "600 K": -8, "900 K": -10}, "overlap_of_these_bands_eV": 0.7}, "structure": {"cell": {"a": 9.675, "b": 5.821, "c": 7.288, "beta": 100.45}, "sites": [["Ca", "8f", 0.1459, 0.1313, 0.1388], ["Ir", "8f", 0.1324, 0.3571, 0.51], ["Si", "4e", 0, 0.5647, 0.25]], "relaxed_in": "r²SCAN", "starting_structure": "a measured one from the Crystallography Open Database"}, "ground_state": {"method": "r²SCAN", "program": "dft", "energy_above_hull_meV_per_atom": 0, "magnetic_order": "none"}, "notes_on_the_results": {"notes": ["The bands are r²SCAN's, corrected by a fit to HSE06's own levels at 54 k-points. Near the edges the fit misses a point that is left out of it by about 10 meV, on average.", "The bands have an overlap of 0.70 eV, against an overlap of 0.54 eV in r²SCAN with spin–orbit coupling. A narrow gap or an overlap can change much with the method, and these results with it. HSE06 was made self-consistent on a thin k-mesh, which can widen a narrow gap by about 0.05 eV.", "Within 0.3 eV of their bottom, the conduction bands have minima at a point near k = (0.33, 0.53, 0) (4 valleys). Here k is in the reciprocal axes of the conventional cell. Valleys with a barrier of under 15 meV between them count as one.", "BoltzTraP2 interpolated the bands from 761 k-points that symmetry leaves distinct, and misses further points in and around the overlap by about 8 meV.", "If the real crystal has a gap, even HSE06 may leave it too narrow or closed, since the structure was relaxed without one, which can move the bonds that set it.", "The undoped crystal's own electrons and holes change the coefficient by 10 μV/K or more up to 10²¹ per cm³ at 300 K, up to 10²¹ at 600 K and up to 10²¹ at 900 K, and the second set's often at heavier doping and lower temperature too. Those values hang on the overlap, and on giving electrons and holes the same relaxation time.", "The undoped values hang on the overlap, and the coefficient above all on the assumption that electrons and holes have the same relaxation time.", "The highest power factor is sought among the dopings of 10¹⁷ to 10²¹ per cm³ that give the coefficient the carriers' own sign, and leave the Fermi level within 0.5 eV of the overlap. At 300, 600 and 900 K it is still rising at one of those limits. At 300, 600 and 900 K its coefficient is under 100 μV/K in size, so the carriers' own conduction of heat would leave a poor thermoelectric."]}, "run_times": {"this_property": ["r²SCAN+SOC single point with band energies, 13 runs (10 atoms, 288 k-points): from 26 s (bands at 8 k-points) to 48 s (bands at 97 k-points) on 16 vCPUs (AMD EPYC), summing to 8.5 min.", "Gaussian-process model of a hybrid's correction to the bands, 4 runs: 1 to 2 s each on 4 vCPUs (Intel Xeon), summing to 6 s.", "HSE06+SOC single point with band energies, 3 runs (10 atoms, 18 k-points, light settings): from 6.0 min (bands at 14 k-points) to 8.3 min (bands at 18 k-points) on 16 vCPUs (AMD EPYC), summing to 22 min.", "BoltzTraP2, band interpolation and Boltzmann transport (10 atoms, 10 bands, 761 irreducible k-points): 32 s on 4 vCPUs (Intel Xeon).", "BoltzTraP2, band interpolation and search for valleys (10 atoms, 10 bands, 761 irreducible k-points): 24 s on 4 vCPUs (Intel Xeon).", "Together these used 8.1 vCPU-hours."]}}